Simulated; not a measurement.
{"formula": "Eu(ClO4)3", "space_group": "P6_3/m", "property": "relaxed structure and formation energy", "method": {"name": "r²SCAN", "program": "dft", "known_error": "On oxides and halides in our tests, it missed measured formation enthalpies by 0.07 eV per atom and volumes by 1% on average. Its competing phases and elements may have used any of our builds. Put on one zero, their energies agreed within 0.13 meV per atom in nine of ten, but about one magnetic run in fifty ended in another state."}, "notes": ["The hull is built from a list of measured and predicted phases of these elements, in the same method. Most of those were relaxed by a learned potential and then loosely by DFT, which in a few left the potential's cell as it was.", "A label such as O1 counts that element's sites, in the structure's order.", "The formation energy is relative to distorted bcc Eu (antiferromagnetic in r²SCAN), Cl₂ molecules and O₂ molecules.", "r²SCAN puts Eu's filled 4f levels too high, which narrows the gap of a compound of divalent Eu or closes it, and its volume can be 5% too small. It also binds trivalent Eu too weakly, by about 0.6 eV for each Eu atom beyond its usual error, in our test against measurement.", "Beside the open 4f shell of trivalent Ce, Eu or Yb, the gap in r²SCAN usually opens at the 4f levels, and was 4 to 8 times too narrow in our tests on five oxides.", "r²SCAN can choose the wrong magnetic order, or give one to a crystal that really has none."], "caution": "Some of these results are doubtful; see the notes after them.", "structure": {"cell": {"a": 9.317, "c": 5.79}, "sites": [["Eu", "2c", "1/3", "2/3", 0.25], ["Cl", "6h", 0.3876, 0.0945, 0.25], ["O", "6h", 0.0241, 0.4696, 0.25], ["O", "6h", 0.2134, 0.0176, 0.25], ["O", "12i", 0.2007, 0.7451, 0.5476]], "relaxed_in": "r²SCAN", "before_relaxation": {"source": "a measured one from the Crystallography Open Database", "space_group": "P6_3/m", "cell": {"a": 9.25, "c": 5.749}, "sites": [["Eu", "2c", "1/3", "2/3", 0.25], ["Cl", "6h", 0.3857, 0.0941, 0.25], ["O", "6h", 0.0274, 0.4682, 0.25], ["O", "6h", 0.2121, 0.0207, 0.25], ["O", "12i", 0.1993, 0.7437, 0.5469]]}}, "values": {"formation_energy_eV_per_atom": -0.473, "energy_above_hull_meV_per_atom": 124, "cohesive_energy_eV_per_atom": 2.98, "band_gap_eV": 0.16, "gap_is_direct": true, "least_direct_gap_eV": 0.16, "density_g_per_cm3": 3.44, "volume_Å3_per_atom": 13.6, "magnetic_order": "ferromagnetic", "kind_of_order_is_decided_in_this_method": false, "net_moment_μB_per_formula_unit": 6.0, "dimensions_of_bonding": 3, "is_polar": false, "nearest_neighbours_Å": {"Cl–O": 1.41, "Eu–O": 2.44}, "neighbours": {"Eu": "9 O (6 at 2.44 and 3 at 2.53 Å) [EuO₉ tricapped trigonal prism]", "Cl": "4 O (1 at 1.41, 1 at 1.45 and 2 at 1.46 Å)", "O1": "1 Cl at 1.45 Å and 1 Eu at 2.53 Å", "O2": "1 Cl at 1.41 Å", "O3": "1 Cl at 1.46 Å and 1 Eu at 2.44 Å"}, "lowest_mixture_of_other_formulas": [{"formula": "O2", "space_group": "C2/m", "share_of_atoms": 0.75, "formation_energy_eV_per_atom": -0.028, "structure_is_from": "the Materials Project"}, {"formula": "Eu2Cl5", "space_group": "C2/c", "share_of_atoms": 0.219, "formation_energy_eV_per_atom": -2.617, "structure_is_by_analogy": true}, {"formula": "Cl2", "space_group": "Cmce", "share_of_atoms": 0.031, "formation_energy_eV_per_atom": -0.108, "structure_is_from": "the Materials Project"}], "energy_above_that_mixture_meV_per_atom": 124}, "measured": ["Measured at an unlisted temperature: a = 9.250 Å and c = 5.749 Å (Wickleder, Zeitschrift für anorganische und allgemeine Chemie 625, 11, 1999; COD 1522165). The relaxed volume is 2.2% larger. In the measured cell, the relaxed fractional coordinates put every atom within 0.04 Å of its measured place.", "Measured: volume 13.31 Å³/atom (diffraction)."], "notes_on_the_results": {"notes": ["A learned potential took the relaxation's first steps, and DFT finished it. Its relaxation looked for no distortion of lower symmetry, except any that an order of spins or orbitals brings. A separate calculation of its harmonic phonons, in the same method, gave an imaginary mode. That may mean that the crystal would distort at 0 K, but in a metal or a magnet it can also be only an error of that calculation. These values are for the structure as given.", "Through its 9 O, Eu shares corners with 9 Cl. Through its 4 O, Cl shares corners with 3 Eu.", "Learned potentials relaxed some other structures of this formula and put them higher, and DFT didn't calculate them, so one may still be lower. The nearest is in space group R3c, and is estimated to lie about 20 meV per atom higher.", "The relaxed crystal is itself among the listed phases, and the Materials Project or the COD lists a sample in its space group.", "Its Eu has a moment of about 6 μB, which marks it as trivalent, or nearly so. The real trivalent ion has no moment in its ground state, since its orbital moment, which is left out here, cancels its spin. r²SCAN also puts its one empty majority-spin 4f level at or just above the Fermi level, which closes any real gap or makes it far too narrow.", "The magnetic order is undecided, since the lowest states are too close to rank with confidence.", "A distortion to a lower symmetry shifts atoms by up to 0.02 Å, which is averaged out in the structure that is given. Before that averaging, Eu has 9 O at 2.43 to 2.54 Å.", "The band gap is direct, at M. Both edges of the gap belong to the majority spin."]}, "run_times": {"relaxation_and_ground_state": ["The learned potential PET-OMat, first guess at the structure, which DFT may not use (32 atoms): 11 s on 4 vCPUs (AMD EPYC).", "r²SCAN single point, 6 runs (spin-polarised): from 29 s (32 atoms, 36 k-points) to 5.5 min (32 atoms, 96 k-points, light settings) on 16 vCPUs (AMD EPYC), summing to 10 min.", "r²SCAN relaxation (32 atoms, 112 k-points, spin-polarised, 9 steps): 4.3 min on 16 vCPUs (AMD EPYC).", "r²SCAN single point, 16 runs (spin-polarised): from 17 s (32 atoms, 64 k-points, light settings) to 1.7 min (64 atoms, 48 k-points) on 16 vCPUs (AMD EPYC), summing to 9.7 min.", "r²SCAN relaxation, 3 runs (spin-polarised): from 37 s (32 atoms, 96 k-points, 2 steps) to 2.4 min (64 atoms, 24 k-points, 6 steps) on 16 vCPUs (AMD EPYC), summing to 4.1 min.", "r²SCAN single point with band energies, 2 runs (32 atoms, 96 k-points, spin-polarised): 46 s (bands at 38 k-points) and 76 s (bands at 116 k-points) on 16 vCPUs (AMD EPYC).", "Together these used 8.1 vCPU-hours."]}}